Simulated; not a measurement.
{"formula": "Sn3B4O9", "space_group": "P2_1/c", "property": "Mössbauer parameters", "of": {"nucleus": "119Sn"}, "method": {"name": "r²SCAN", "program": "dft", "known_error": "In our tests its isomer shifts missed 27 measured ones by 0.12 mm/s on average, and its splittings were typically a quarter off, and too large for tin(II)."}, "notes": ["The parameters are for atoms at rest. Velocities are for the γ ray of 23.87 keV. The splitting has the sign of eQVzz, for the excited level's tabulated quadrupole moment Q of −132 mb (Stone, IAEA, INDC(NDS)-0833, 2021). A site's number counts its element's sites in the structure's order.", "The isomer shift is against CaSnO₃ or SnO₂, from the density at the nucleus by a straight line that is fitted to the measured shifts of 27 sites. How well it ranks similar crystals hasn't been tested.", "Spin–orbit coupling is left out, which can move the gradients at and beside Sn. In our tests it moved some heavy elements' by next to nothing, and Bi's in Bi₂Se₃ by over half.", "The remaining notes are on the crystal's structure and ground state.", "The gap in r²SCAN is typically 20 to 30% too narrow, by our tests."], "structure": {"cell": {"a": 7.689, "b": 12.157, "c": 10.762, "beta": 122.63}, "sites": [["Sn", "4e", 0.0258, 0.1465, 0.3688], ["Sn", "4e", 0.2985, 0.1126, 0.8426], ["Sn", "4e", 0.3503, 0.6676, 0.9501], ["B", "4e", 0.0415, 0.2107, 0.1126], ["B", "4e", 0.2427, 0.0415, 0.1538], ["B", "4e", 0.2967, 0.6733, 0.6441], ["B", "4e", 0.3793, 0.2196, 0.1251], ["O", "4e", 0.0475, 0.7423, 0.8078], ["O", "4e", 0.0828, 0.0951, 0.151], ["O", "4e", 0.0926, 0.7294, 0.548], ["O", "4e", 0.2402, 0.2305, 0.6647], ["O", "4e", 0.2677, 0.5667, 0.6882], ["O", "4e", 0.3027, 0.2481, 0.4699], ["O", "4e", 0.378, 0.0995, 0.1328], ["O", "4e", 0.4014, 0.6761, 0.5663], ["O", "4e", 0.4068, 0.7388, 0.7863]], "relaxed_in": "r²SCAN", "starting_structure": "a calculated one from the Open Quantum Materials Database"}, "values": {"sites": {"Sn1": {"isomer_shift_mm_per_s": 3.2, "quadrupole_splitting_mm_per_s": 2.32, "Vzz_1e21_V_per_m2": -27.9, "asymmetry": 0.13, "Vzz_axis": "at 40° to its shortest bond (to O)"}, "Sn2": {"isomer_shift_mm_per_s": 3.24, "quadrupole_splitting_mm_per_s": 2.56, "Vzz_1e21_V_per_m2": -30.6, "asymmetry": 0.23, "Vzz_axis": "at 38° to its shortest bond (to O)"}, "Sn3": {"isomer_shift_mm_per_s": 3.14, "quadrupole_splitting_mm_per_s": 2.01, "Vzz_1e21_V_per_m2": -24.3, "asymmetry": 0.08, "Vzz_axis": "at 52° to its shortest bond (to O)"}}, "mean_isomer_shift_mm_per_s": 3.19}, "ground_state": {"method": "r²SCAN", "program": "dft", "energy_above_hull_meV_per_atom": 0, "magnetic_order": "none"}, "notes_on_the_results": {"notes": ["By Löwdin's projections, Sn1's valence shell holds 1.70 s and 1.33 p electrons, of which the p orbital along the axis of Vzz holds 0.67 electrons, and the two across it 0.33 each on average; Sn2's valence shell holds 1.71 s and 1.31 p electrons, of which the p orbital along the axis of Vzz holds 0.66 electrons, and the two across it 0.32 each on average; Sn3's valence shell holds 1.69 s and 1.34 p electrons, of which the p orbital along the axis of Vzz holds 0.67 electrons, and the two across it 0.34 each on average. These counts move charge from anions to cations, so they compare only between sites with like neighbours, and to about 0.03 electron. In our tests such counts followed large changes of a gradient, but not always those of about 10%. In a few test crystals an s electron was worth about +3.6 mm/s of shift, and a p electron −0.4."]}, "run_times": {"this_property": ["r²SCAN single point with electric field gradients (64 atoms, 48 k-points): 34 s on 16 vCPUs (AMD EPYC).", "r²SCAN single point (64 atoms, 48 k-points): 50 s on 16 vCPUs (AMD EPYC).", "Together these used 22 vCPU-minutes."]}}